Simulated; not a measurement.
{"formula": "Sr2Pb2HoCu3O8", "space_group": "P4/mmm", "property": "relaxed structure and formation energy", "method": {"name": "r²SCAN", "program": "our DFT code", "known_error": "On compounds of trivalent lanthanides with 4f in the core in our tests, it missed measured volumes by 1.5% and five formation enthalpies by 0.1 eV per atom on average. Its competing phases and elements may have used any of our builds. Put on one zero, their energies agreed within 0.13 meV per atom in nine of ten, but about one magnetic run in fifty ended in another state."}, "notes": ["A learned potential took the relaxation's first steps, and DFT finished it. No distortion of lower symmetry was looked for, except any that an order of spins or orbitals brings, so the crystal may be unstable against one.", "The values with spin–orbit coupling rest on a further run, with no atom moved and the spins started along c. All the others leave it out. In our tests on four compounds of Pb, formation energies lay 0.12 eV per atom below measured enthalpies on average without the coupling, and 0.03 below with it.", "The hull is built from a list of measured and predicted phases of these elements, in the same method. Most of those were relaxed by a learned potential and then loosely by DFT, which in a few left the potential's cell as it was.", "A label such as Cu1 counts that element's sites, in the structure's order.", "A real form can lie above another if it is made at high pressure or temperature. DFT can also misrank two forms, as r²SCAN puts rutile above anatase, and hcp Co above bcc.", "Ho is calculated as trivalent, with its 4f electrons held in the core, so their moment and levels are left out. Its PAW file is pslibrary's, regenerated with an added f projector that was set by agreement with VASP.", "Holding 4f in the core leaves false steps in formation energy from one lanthanide to the next. In our tests against measurement, and relative to La₂O₃, the sesquioxides in plain r²SCAN are bound too weakly by 0.4 eV for each Pr, 0.25 for Nd and 0.1 for Sm, and too strongly by up to 0.1 for Tb to Er and 0.2 for Tm. Gd's and Lu's, with 4f in the valence, are 0.15 and 0.2 too weak on that scale. The steps are smaller in alloys. The energy above the hull mostly cancels these steps. r²SCAN binds monovalent Cu in oxides too weakly against divalent Cu and the metal, by about 0.1 eV for each Cu atom in our test against measurement. So it makes Cu₂O unstable against CuO and Cu, though the real one is stable. A frozen 4f shell overstates the lanthanides' contraction. In our r²SCAN tests against measured cells, insulators' volumes were typically 2% too large with Pr or Nd and 1 to 2% too small with Dy to Tm, against 0.5% too large with Y, La or Lu.", "Its gap is called direct or indirect in the zone of the magnetic cell, which is twice as large as the crystal's primitive cell and folds its bands.", "Its values with spin–orbit coupling are our DFT code's without it, plus the changes that VASP finds in r²SCAN, since our DFT code can't add it with our PAW files that hold 4f electrons in the core.", "r²SCAN can choose the wrong magnetic order, or give one to a crystal that really has none."], "caution": "Some of these results are doubtful; see the notes after them.", "structure": {"cell": {"a": 3.797, "c": 15.761}, "sites": [["Sr", "2g", 0, 0, 0.2196], ["Pb", "2h", 0.5, 0.5, 0.3867], ["Ho", "1a", 0, 0, 0], ["Cu", "1b", 0, 0, 0.5], ["Cu", "2h", 0.5, 0.5, 0.102], ["O", "2g", 0, 0, 0.383], ["O", "2h", 0.5, 0.5, 0.2499], ["O", "4i", 0, 0.5, 0.0909]], "relaxed_in": "r²SCAN", "before_relaxation": {"source": "a calculated one from the Materials Project", "space_group": "P4/mmm", "cell": {"a": 3.829, "c": 15.992}, "sites": [["Sr", "2g", 0, 0, 0.2207], ["Pb", "2h", 0.5, 0.5, 0.3875], ["Ho", "1a", 0, 0, 0], ["Cu", "1b", 0, 0, 0.5], ["Cu", "2h", 0.5, 0.5, 0.1033], ["O", "2g", 0, 0, 0.3835], ["O", "2h", 0.5, 0.5, 0.2507], ["O", "4i", 0, 0.5, 0.0904]]}}, "values": {"formation_energy_eV_per_atom": -1.932, "energy_above_hull_meV_per_atom": 15, "band_gap_eV": 0.5, "gap_is_direct": false, "least_direct_gap_eV": 0.68, "density_g_per_cm3": 7.84, "volume_Å3_per_atom": 14.2, "magnetic_order_without_4f_moments": "antiferromagnetic", "kind_of_order_is_decided_in_this_method": true, "net_moment_without_4f_moments_μB_per_formula_unit": 0.0, "formation_energy_with_spin_orbit_eV_per_atom": -1.907, "band_gap_with_spin_orbit_eV": 0.46, "dimensions_of_bonding": 3, "is_polar": false, "nearest_neighbours_Å": {"Cu–O": 1.84, "Pb–O": 2.16, "Ho–O": 2.38, "Sr–O": 2.58}, "neighbours": {"Sr": "9 O (1 at 2.58, 4 at 2.73 and 4 at 2.78 Å)", "Pb": "5 O (1 at 2.16 and 4 at 2.69 Å)", "Ho": "8 O at 2.38 Å [HoO₈ cube]", "Cu1": "2 O at 1.84 Å (180° apart)", "Cu2": "5 O (4 at 1.91 and 1 at 2.33 Å) [CuO₅ square pyramid]", "O1": "1 Cu at 1.84 Å, 1 Sr at 2.58 Å and 4 Pb at 2.69 Å", "O2": "1 Pb at 2.16 Å, 1 Cu at 2.33 Å (Pb–O–Cu 180°) and 4 Sr at 2.73 Å", "O3": "2 Cu at 1.91 Å (169° apart), 2 Ho at 2.38 Å and 2 Sr at 2.78 Å"}, "shortest_distances_of_other_pairs_Å": {"Ho–Cu": 3.13, "Cu–Cu": 3.21, "Pb–Cu": 3.22, "Sr–Cu": 3.26, "Sr–Ho": 3.46, "Pb–Pb": 3.57, "Sr–Pb": 3.76, "Sr–Sr": 3.8, "Ho–Ho": 3.8}, "lowest_mixture_of_other_formulas": [{"formula": "SrCuO2", "space_group": "Cmcm", "share_of_atoms": 0.5, "formation_energy_eV_per_atom": -1.941, "structure_is_from": "the Materials Project"}, {"formula": "PbO", "space_group": "P4/nmm", "share_of_atoms": 0.25, "formation_energy_eV_per_atom": -1.248, "structure_is_from": "the Materials Project"}, {"formula": "Ho2O3", "space_group": "Ia-3", "share_of_atoms": 0.156, "formation_energy_eV_per_atom": -3.946, "structure_is_from": "the Materials Project"}, {"formula": "CuO", "space_group": "C2/c", "share_of_atoms": 0.062, "formation_energy_eV_per_atom": -0.771, "structure_is_from": "the Materials Project"}, {"formula": "Cu", "share_of_atoms": 0.031}], "energy_above_that_mixture_meV_per_atom": 15}, "notes_on_the_results": {"notes": ["Through its 9 O, Sr shares faces with 4 Sr, 1 Ho and 4 Cu, edges with 4 Pb, and corners with 4 Sr, 4 Ho and 1 Cu. Through its 5 O, Pb shares edges with 4 Sr and 4 Pb, and corners with 4 Pb (Pb–O–Pb 178°) and 5 Cu. Through its 8 O, Ho shares faces with 2 Sr, edges with 4 Ho and 8 Cu, and corners with 8 Sr. Through its 2 O, Cu1 shares corners with 2 Sr and 8 Pb. Through its 5 O, Cu2 shares faces with 4 Sr, edges with 4 Ho, and corners with 1 Pb and 4 Cu (Cu–O–Cu 169°).", "The formation energy is relative to fcc Sr (ferromagnetic in r²SCAN, unlike the real metal; the moments lower that metal by about 8 meV per Sr atom), fcc Pb, hcp Ho (taken without spin, though weak 5d moments would lower that metal by about 20 meV per atom in r²SCAN with 4f frozen), fcc Cu and O₂ molecules.", "Another structure of this formula, one from the Materials Project in space group P2_1/c, lies 8 meV per atom below the crystal. That structure has a formation energy of −1.941 eV per atom and 14.3 Å³ per atom, and is listed with 32 atoms in its primitive cell. On its own mesh of k-points, that structure's gap is 0.6 eV in r²SCAN (a full calculation may find another magnetic order, and a gap that differs by about 1 eV).", "The relaxed crystal is itself among the listed phases, one from the Materials Project, and the Materials Project or the COD lists a sample in its space group.", "In VASP's r²SCAN, the gap with spin–orbit coupling is 0.46 eV, against 0.49 eV without it. Spin–orbit coupling changes the gap by at most a third, and on average narrows the direct gaps by under a third of the least one, so the bands are taken not to be inverted by it. Its band edges weren't searched for again with spin–orbit coupling, so its gap with that may be too wide.", "Without a U, the gap in r²SCAN of a compound with moments on an open d shell can be several times too narrow."]}, "run_times": {"relaxation_and_ground_state": ["Our DFT code, r²SCAN single point, 7 runs (16 atoms): from 14 s (144 k-points, light settings) to 45 s (144 k-points, spin-polarised, light settings) on 4 vCPUs (AMD EPYC), summing to 2.8 min.", "Our DFT code, r²SCAN single point, 8 runs (spin-polarised): from 13 s (32 atoms, 72 k-points, light settings) to 25 s (32 atoms, 100 k-points) on 16 vCPUs (AMD EPYC), summing to 2.5 min.", "Our DFT code, r²SCAN relaxation, 4 runs (spin-polarised): from 17 s (16 atoms, 196 k-points, 5 steps) to 43 s (32 atoms, 100 k-points, 5 steps) on 16 vCPUs (AMD EPYC), summing to 99 s.", "Our DFT code, r²SCAN single point with band energies, 5 runs (32 atoms, 100 k-points, spin-polarised): from 27 s (bands at 7 k-points) to 45 s (bands at 42 k-points) on 16 vCPUs (AMD EPYC), summing to 2.7 min."]}}